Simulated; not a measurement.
{"formula": "CuGaS2", "space_group": "I-42d", "property": "the band gap in LAK, TASK, mTASK or HLE17, semilocal stand-ins for a hybrid", "method": {"name": "a meta-GGA made for gaps, starting from the crystal as relaxed in r²SCAN", "program": "VASP 6.6.1", "settings": {"functional": "HLE17"}, "run_in": "HLE17", "in_general": "Each meta-GGA is self-consistent on the ground state's structure and magnetic order, without spin–orbit coupling. In our tests against measured gaps, mean errors for s–p semiconductors and wide-gap insulators were: TASK +0.1 and −0.5 eV, mTASK +0.4 and +0.5, LAK −0.2 and −2.4, HLE17 −0.3 and −1.7, and r²SCAN −0.6 and −2.5. All were low for oxides with empty d shells, and TASK averaged −0.7 in oxides and fluorides. VASP gives the levels, and our own scripts find the band edges. Any check in GPAW calls Libxc through a wrapper of our own for LAK and HLE17, and makes some of its PAW files afresh.", "caveats": ["HLE17's authors scaled its exchange and correlation empirically, partly to match semiconductors' measured band gaps, and this crystal may have been among those used."]}, "values": {"band_gap_in_HLE17_in_eV": 1.47, "excess_of_the_least_direct_gap_over_the_band_gap_in_HLE17_in_eV": 0}, "structure": {"cell": {"a": 5.319, "c": 10.513}, "sites": [["Cu", "4a", 0, 0, 0], ["Ga", "4b", 0, 0, 0.5], ["S", "8d", 0.2501, 0.25, 0.125]], "relaxed_in": "r²SCAN", "starting_structure": "a measured one from the Crystallography Open Database"}, "notes_on_the_results": {"notes": ["Band gap in HLE17, by VASP, on the structure that r²SCAN gave: 1.47 eV, direct, at Γ.", "Band gap in r²SCAN itself, by our DFT code in the ground state: 1.25 eV, direct, at Γ."]}, "run_times": {"this_calculation": ["VASP, HLE17 ground state and band-edge search (8 atoms, 75 k-points): 1.7 min on 16 vCPUs (Intel Xeon)."]}}